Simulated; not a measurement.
{"material": "amorphous Si₃₉B₂₆Zn₂₃Na₁₂ oxide", "family": "silicate glasses and oxynitrides", "design": {"base": "Si", "second": "Zn", "second_percent": 23, "third": "Na", "third_percent": 12, "fourth": "B", "fourth_percent": 26, "nitrogen": 0}, "nominal_atomic_percent": {"B": 10.57, "Na": 4.88, "O": 59.35, "Si": 15.85, "Zn": 9.35}, "method": "One cell of this glass, which learned potentials quenched from the melt and DFT then relaxed. One cell's values scatter about the glass's. Springs kept the hot anions from pairing. So fast a quench leaves more disorder than a real glass has, and the composition may really crystallise or unmix. VASP then calculated the cells in r²SCAN+rVV10 at one k-point, without spin. A cell counts as relaxed if no force is over 0.15 eV/Å. A learned potential proposes how the ions follow a strain or a field, and directions in which it slides are pinned. That can leave one cell's modulus a fifth too high. The moduli are Voigt's averages, an upper bound. Neighbours are counted within 1.32 times the cation's usual distance to its three nearest anions, and their means are over the cations. The mean bond length averages each kind of bond's median. The formation energy is from the elements' crystals and molecules, whose runs had their own cutoff and k-meshes, with no correction. The electrons' responses are plain r²SCAN's. The spectrum is of independent electrons on a finer mesh, with the empty bands raised by HSE06's shift. Tauc's line is fitted where α is 30,000 to 200,000 per cm, and no gap is given where it ends well below the cells' lowest transitions. The index is at 633 nm, from ε∞ in a finite field, with that spectrum's dispersion.", "check_against_measurements": {"summary": "Against measurements on dense films and bulk glasses of oxides and oxynitrides, this method's mean error, and its root-mean-square error in a change, were: density 1% low and 5% (45 cases); Young's modulus 18% low and 21% (29 cases); index 1% high and 3% (34 cases); dielectric constant κ 3% low and 37% (76 cases); Tauc gap 13% low and 23% (31 cases, and 1 with no value). Over amorphous materials of all sorts, they were 1% high and 2% for 50 bond lengths, and 1% high and 13% for 53 coordination numbers. No formation energy or thermal conductivity was compared.", "properties": {"density": {"bar": "met", "least_change_taken_as_resolved": "12%"}, "Young's modulus": {"bar": "missed, with an error in a change of 21% (23% among films), against a bar of 11% and 64% for predicting no change", "least_change_taken_as_resolved": "26%"}, "refractive index": {"bar": "missed, with an error in a change of 4.1% among films, against a bar of 3.5% and 19% for predicting no change", "least_change_taken_as_resolved": "7%"}, "dielectric constant κ": {"bar": "missed, with an error in a change of 37% (45% among films), against a bar of 15% and 90% for predicting no change", "least_change_taken_as_resolved": "57%"}, "Tauc gap": {"bar": "missed, with an error in a change of 23%, against a bar of 9% and 39% for predicting no change", "least_change_taken_as_resolved": "26%"}, "mean bond length": {"bar": "missed, with an error in a change of 2.7% among films, against a bar of 2% and 22% for predicting no change", "least_change_taken_as_resolved": "4%"}, "mean coordination number": {"bar": "missed, with an error in a change of 13% (15% among films), against a bar of 10% and 69% for predicting no change", "least_change_taken_as_resolved": "17%"}}}, "atoms_in_the_cell": {"B": 11, "Na": 5, "O": 60, "Si": 16, "Zn": 9}, "density_g_per_cm3": 2.699, "youngs_modulus_gpa": 48.44, "mean_coordination": 3.927, "mean_bond_length_angstrom": 1.787, "formation_energy_ev_per_atom": -2.518, "static_dielectric_constant": 5.553, "refractive_index": 1.537, "tauc_gap_ev": 4.967, "bulk_modulus_gpa": 31.287, "shear_modulus_gpa": 19.501, "electronic_dielectric_constant": 2.329, "hse06_gap_between_levels_at_gamma_ev": 5.144, "failures": [], "structure_from_the_learned_potential": {"cubic_cell_side_angstrom": 11.287, "positions_angstrom": {"B": [[11.258, 3.21, 5.672], [5.489, 5.388, 1.967], [2.913, 8.114, 4.746], [1.383, 1.483, 8.626], [7.028, 10.344, 6.19], [9.757, 7.242, 2.311], [10.912, 1.342, 7.025], [6.181, 7.244, 8.497], [2.982, 3.057, 9.631], [4.334, 4.787, 3.444], [6.672, 0.445, 2.368]], "Na": [[10.472, 4.131, 2.852], [2.121, 5.657, 5.774], [3.472, 8.952, 9.341], [6.714, 10.021, 9.3], [10.643, 3.213, 9.868]], "O": [[10.65, 7.62, 9.012], [4.689, 10.909, 10.568], [1.838, 1.189, 3.445], [10.091, 6.322, 5.926], [8.327, 5.099, 7.581], [3.312, 7.795, 5.988], [6.737, 6.642, 9.587], [8.993, 1.55, 0.175], [2.211, 0.58, 8.139], [5.034, 8.722, 0.786], [0.737, 3.89, 4.812], [3.056, 4.054, 3.135], [0.372, 1.925, 6.027], [8.706, 9.179, 10.424], [9.82, 5.574, 10.538], [6.325, 6.731, 7.208], [3.962, 2.225, 10.057], [4.219, 0.392, 5.305], [9.426, 10.579, 1.492], [5.723, 0.528, 3.333], [5.21, 0.676, 8.254], [1.857, 7.324, 4.2], [1.088, 5.665, 2.307], [8.302, 3.315, 9.716], [10.927, 5.157, 8.195], [3.489, 9.05, 3.923], [8.997, 7.983, 1.437], [6.366, 10.965, 1.278], [8.408, 0.695, 9.063], [5.434, 8.373, 8.533], [2.803, 4.788, 0.564], [3.618, 6.874, 10.331], [10.229, 10.134, 8.509], [10.962, 7.841, 2.688], [1.146, 5.977, 10.155], [1.697, 2.578, 9.428], [6.965, 0.363, 5.731], [10.471, 1.587, 2.433], [7.873, 1.073, 2.524], [1.004, 0.378, 1.033], [6.44, 1.536, 10.499], [1.092, 3.082, 1.718], [6.307, 9.382, 5.653], [7.251, 5.377, 5.139], [3.455, 2.914, 6.249], [9.349, 6.068, 2.78], [6.176, 5.756, 0.917], [3.628, 10.714, 1.705], [5.781, 4.209, 7.025], [2.042, 8.164, 1.676], [5.754, 2.548, 5.027], [9.783, 0.667, 6.717], [4.397, 4.889, 4.863], [5.439, 4.234, 2.704], [0.004, 1.476, 8.338], [10.969, 9.21, 11.1], [3.189, 4.387, 9.403], [7.917, 10.137, 7.272], [4.431, 6.148, 2.66], [10.097, 3.664, 6.255]], "Si": [[2.049, 4.398, 1.913], [9.866, 5.135, 6.95], [7.994, 1.843, 10.166], [6.946, 5.307, 6.684], [5.053, 1.064, 9.782], [0.852, 1.487, 2.167], [9.066, 11.1, 7.886], [5.707, 0.951, 4.911], [4.857, 3.644, 5.809], [1.175, 7.251, 2.713], [10.182, 9.01, 9.637], [4.918, 10.339, 0.811], [9.221, 0.89, 1.635], [10.94, 6.099, 9.549], [9.49, 9.26, 0.608], [2.709, 5.584, 10.416]], "Zn": [[5.427, 7.025, 11.038], [8.023, 5.201, 9.886], [3.397, 11.039, 3.638], [3.717, 1.042, 7.089], [5.06, 8.299, 6.481], [8.817, 6.124, 4.547], [1.735, 9.995, 1.263], [3.997, 8.019, 2.293], [2.308, 2.697, 4.625]]}}, "structure_relaxed_by_dft": {"cubic_cell_side_angstrom": 11.115, "positions_angstrom": {"B": [[0.013, 3.084, 5.594], [5.577, 5.2, 1.766], [2.837, 7.969, 4.689], [1.394, 1.359, 8.577], [6.965, 10.104, 5.989], [9.504, 7.084, 2.312], [10.846, 1.212, 6.874], [6.186, 7.243, 8.341], [2.9, 3.104, 9.443], [4.406, 4.675, 3.269], [6.53, 0.541, 2.275]], "Na": [[10.278, 4.038, 2.64], [1.418, 5.844, 5.888], [3.37, 9.07, 8.909], [6.585, 10.008, 9.132], [10.542, 3.029, 9.943]], "O": [[10.172, 7.39, 8.983], [4.551, 10.809, 10.346], [1.847, 1.162, 3.307], [10.16, 6.069, 6.075], [8.183, 4.918, 7.55], [3.174, 7.705, 5.966], [6.748, 6.678, 9.444], [8.954, 1.363, 0.082], [2.265, 0.446, 8.154], [5.023, 8.597, 0.732], [0.644, 3.813, 4.666], [3.107, 3.958, 2.974], [0.516, 1.815, 5.909], [8.432, 9.159, 10.368], [9.646, 5.497, 10.824], [6.348, 6.706, 7.059], [3.981, 2.389, 9.847], [4.153, 0.352, 5.231], [9.259, 10.385, 1.679], [5.567, 0.633, 3.227], [5.173, 0.763, 8.058], [1.753, 7.23, 4.13], [1.066, 5.54, 2.236], [8.184, 3.365, 9.776], [10.667, 4.9, 8.42], [3.498, 8.842, 3.853], [8.676, 7.824, 1.496], [6.26, 10.837, 1.218], [8.283, 0.806, 8.763], [5.387, 8.343, 8.341], [2.846, 4.793, 0.475], [3.544, 6.91, 10.053], [10.044, 9.939, 8.432], [10.731, 7.708, 2.591], [1.062, 6.075, 10.137], [1.66, 2.491, 9.347], [6.918, 0.308, 5.552], [10.335, 1.61, 2.384], [7.717, 1.204, 2.421], [0.929, 0.355, 0.883], [6.366, 1.496, 10.343], [1.124, 3.024, 1.526], [6.268, 9.15, 5.406], [7.256, 5.215, 5.089], [3.35, 2.928, 6.122], [9.15, 5.921, 2.843], [6.242, 5.56, 0.666], [3.519, 10.521, 1.626], [5.61, 4.238, 6.98], [2.022, 8.0, 1.595], [5.702, 2.528, 5.033], [9.74, 0.527, 6.499], [4.453, 4.846, 4.669], [5.511, 4.066, 2.521], [0.043, 1.331, 8.207], [10.699, 8.993, 11.021], [2.961, 4.435, 9.123], [7.808, 9.908, 7.112], [4.549, 6.003, 2.438], [10.031, 3.453, 6.347]], "Si": [[2.07, 4.331, 1.788], [9.732, 4.889, 7.081], [7.904, 1.835, 9.992], [6.874, 5.217, 6.624], [4.972, 1.136, 9.587], [0.864, 1.456, 2.037], [8.943, 10.905, 7.699], [5.627, 0.945, 4.83], [4.768, 3.653, 5.724], [1.12, 7.125, 2.624], [9.877, 8.842, 9.569], [4.824, 10.203, 0.737], [9.09, 0.879, 1.619], [10.632, 5.969, 9.675], [9.224, 9.116, 0.721], [2.625, 5.631, 10.193]], "Zn": [[5.343, 7.005, 10.753], [7.733, 5.152, 10.407], [3.352, 10.838, 3.549], [3.614, 1.074, 6.952], [4.996, 8.137, 6.307], [8.891, 5.968, 4.677], [1.639, 9.789, 1.119], [3.991, 7.858, 2.221], [2.289, 2.706, 4.467]]}}, "run_times": ["melt and quench on the learned potential PET-MAD-S 1.6 (with VASP's single points, to correct its pressure), 6 runs (99 to 103 atoms): 8,252 to 9,213 s each on 4 vCPUs (AMD EPYC).", "r²SCAN+rVV10 relaxation in VASP, 6 runs (99 to 103 atoms): 925 to 3,848 s each on 16 vCPUs (AMD EPYC, Intel Xeon).", "r²SCAN response to a field in VASP, 4 runs (99 to 103 atoms): 797 to 1,898 s each on 16 vCPUs (AMD EPYC, Intel Xeon).", "r²SCAN+rVV10 force constants in VASP, 4 runs (99 to 103 atoms): 968 to 1,925 s each on 16 vCPUs (AMD EPYC, Intel Xeon).", "r²SCAN+rVV10 elastic constants in VASP, 6 runs (99 to 103 atoms): 1,960 to 4,923 s each on 16 vCPUs (AMD EPYC).", "HSE06 levels in VASP, 4 runs (99 to 103 atoms): 122 to 281 s each on 16 vCPUs (AMD EPYC, Intel Xeon).", "r²SCAN optical spectrum in VASP, 4 runs (99 to 103 atoms): 522 to 1,011 s each on 16 vCPUs (AMD EPYC, Intel Xeon).", "r²SCAN response to a field in VASP (again, by damped steps, as the Born charges had missed their sum rule), 2 runs (99 to 103 atoms): 1,211 to 1,803 s each on 16 vCPUs (Intel Xeon)."]}